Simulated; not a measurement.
{"formula": "AgTeOF3", "space_group": "P4_2/n", "property": "relaxed structure and formation energy", "method": {"name": "r²SCAN", "program": "our DFT code", "known_error": "On oxides and halides in our tests, it missed measured formation enthalpies by 0.07 eV per atom and volumes by 1% on average. Its competing phases and elements may have used any of our builds. Put on one zero, their energies agreed within 0.13 meV per atom in nine of ten, but about one magnetic run in fifty ended in another state."}, "notes": ["A learned potential took the relaxation's first steps, and DFT finished it. No distortion of lower symmetry was looked for, except any that an order of spins or orbitals brings, so the crystal may be unstable against one.", "The values with spin–orbit coupling rest on a further run, with no atom moved. All the others leave it out. In our tests on six compounds, our DFT code and VASP differed by 0.01 eV per atom on average in the coupling's effect on the formation energy.", "The hull is built from a list of measured and predicted phases of these elements, in the same method. Most of those were relaxed by a learned potential and then loosely by DFT, which in a few left the potential's cell as it was.", "In our tests the cohesive energies of 22 transition metals missed by 0.4 eV per atom on average, and a compound carries its elements' errors in proportion.", "A label such as Ag1 counts that element's sites, in the structure's order.", "The formation energy is relative to fcc Ag, trigonal Te, O₂ molecules and F₂ molecules.", "Our list of phases has no other structure of this formula, so none was compared.", "r²SCAN puts Cu's and Ag's filled d levels too high, so such a compound's gap is typically 1 to 2 eV too narrow, and can close."], "structure": {"origin_choice": 2, "cell": {"a": 9.898, "c": 7.254}, "sites": [["Ag", "2a", 0.25, 0.25, 0.25], ["Ag", "2b", 0.25, 0.25, 0.75], ["Ag", "4c", 0, 0, 0], ["Te", "8g", 0.0942, 0.6224, 0.0432], ["O", "8g", 0.0043, 0.0319, 0.6649], ["F", "8g", 0.0103, 0.2345, 0.3761], ["F", "8g", 0.0779, 0.2516, 0.9795], ["F", "8g", 0.1105, 0.6892, 0.3061]], "relaxed_in": "r²SCAN", "before_relaxation": {"source": "a guess, made by putting other elements into another crystal's structure, and relaxing or resizing it with learned potentials", "space_group": "P4_2/n", "origin_choice": 2, "cell": {"a": 9.971, "c": 7.282}, "sites": [["Ag", "2a", 0.25, 0.25, 0.25], ["Ag", "2b", 0.25, 0.25, 0.75], ["Ag", "4c", 0, 0, 0], ["Te", "8g", 0.0941, 0.6216, 0.0446], ["O", "8g", 0.0031, 0.0297, 0.6663], ["F", "8g", 0.011, 0.2345, 0.3798], ["F", "8g", 0.0773, 0.2544, 0.9786], ["F", "8g", 0.1125, 0.6876, 0.3082]]}}, "values": {"formation_energy_eV_per_atom": -1.626, "energy_above_hull_meV_per_atom": 0, "cohesive_energy_eV_per_atom": 3.4, "band_gap_eV": 3.33, "gap_is_direct": true, "least_direct_gap_eV": 3.33, "density_g_per_cm3": 5.77, "volume_Å3_per_atom": 14.8, "magnetic_order": "none", "formation_energy_with_spin_orbit_eV_per_atom": -1.613, "band_gap_with_spin_orbit_eV": 3.25, "least_direct_gap_with_spin_orbit_eV": 3.25, "dimensions_of_bonding": 3, "is_polar": false, "nearest_neighbours_Å": {"Te–O": 1.92, "Te–F": 2.0, "Ag–F": 2.38, "Ag–O": 2.45}, "neighbours": {"Ag1": "8 F (4 at 2.55 and 4 at 2.60 Å) [AgF₈ triangular dodecahedron]", "Ag2": "4 F at 2.38 Å [AgF₄ tetrahedron, angles 91 to 119°]", "Ag3": "2 O at 2.45 Å and 6 F (2 at 2.58, 2 at 2.61 and 2 at 2.78 Å)", "Te": "2 O at 1.92 and 2.06 Å and 3 F (1 at 2.00, 1 at 2.02 and 1 at 2.12 Å)", "O": "2 Te at 1.92 and 2.06 Å (103° apart) and 1 Ag at 2.45 Å", "F1": "1 Te at 2.00 Å and 2 Ag at 2.55 and 2.78 Å", "F2": "1 Te at 2.12 Å and 3 Ag (1 at 2.38, 1 at 2.60 and 1 at 2.61 Å)", "F3": "1 Te at 2.02 Å and 1 Ag at 2.58 Å (Te–F–Ag 104°)"}, "shortest_distances_of_other_pairs_Å": {"Ag–Ag": 3.63}, "lowest_mixture_of_other_formulas": [{"formula": "AgTeF5", "space_group": "Pnma", "share_of_atoms": 0.558, "formation_energy_eV_per_atom": -1.963, "structure_is_by_analogy": true}, {"formula": "Te2O3F2", "space_group": "P-1", "share_of_atoms": 0.254, "formation_energy_eV_per_atom": -1.51, "structure_is_from": "the Materials Project"}, {"formula": "Ag2TeO4", "space_group": "C2/c", "share_of_atoms": 0.101, "formation_energy_eV_per_atom": -0.679, "structure_is_from": "the Materials Project"}, {"formula": "Ag2F", "space_group": "P-3m1", "share_of_atoms": 0.087, "formation_energy_eV_per_atom": -0.847, "structure_is_from": "the Materials Project"}], "energy_above_that_mixture_meV_per_atom": -5}, "notes_on_the_results": {"notes": ["Its formula gives only the ratio of its atoms. Judged by their distances, some form Te2O2F6 groups.", "Through its 8 F, Ag1 shares edges with 6 Ag, and corners with 8 Te. Through its 4 F, Ag2 shares edges with 2 Ag, and corners with 4 Ag (Ag–F–Ag 104°) and 4 Te. Through its 2 O and 6 F, Ag3 shares edges with 2 Ag and 2 Te, and corners with 2 Ag and 6 Te. Through its 2 O and 3 F, Te shares edges with 1 Ag and 1 Te, and corners with 6 Ag.", "The relaxed crystal is itself among the listed phases, one built by analogy with a form of KTeOF₃.", "No moments survive from a start with parallel spins.", "The band gap is direct, at A."]}, "run_times": {"relaxation_and_ground_state": ["The learned potential PET-MAD, first guess at the structure, which DFT may not use (48 atoms): 13 s on 4 vCPUs (Intel Xeon).", "Our DFT code, r²SCAN single point (48 atoms, 16 k-points, spin-polarised): 14 s on 16 vCPUs (AMD EPYC).", "Our DFT code, r²SCAN single point (48 atoms, 8 k-points): 25 s on 4 vCPUs (Intel Xeon).", "Our DFT code, r²SCAN relaxation, 2 runs (48 atoms): 16 s (54 k-points, 2 steps) and 24 s (16 k-points, 9 steps) on 16 vCPUs (AMD EPYC).", "Our DFT code, r²SCAN single point with band energies, 3 runs (48 atoms, 16 k-points): from 11 s (bands at 10 k-points) to 20 s (bands at 22 k-points) on 16 vCPUs (AMD EPYC), summing to 51 s.", "Our DFT code, r²SCAN+SOC single point with band energies (48 atoms, 8 k-points, bands at 9 k-points): 42 s on 16 vCPUs (AMD EPYC).", "Together these used 42 vCPU-minutes."]}}